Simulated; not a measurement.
{"material": "amorphous Ta₀.₆Ti₀.₄O₂.₃ on Si", "family": "amorphous insulators on silicon, germanium and other cubic channels", "design": {"channel": "Si", "host": "Ta", "guest": "Ti", "share": 0.4, "nitrogen": 0}, "what": "one cell of amorphous Ta₀.₆Ti₀.₄O₂.₃", "formula": "Ta18Ti12O69", "method": "Quenched from the melt with the learned potential PET-MAD, which also gave the vibrations, and relaxed with its cell in r²SCAN (our DFT code). The gap with vibrations is from one snapshot, so its difference from the gap at rest is noisy. A gap is at Γ. It passes over one filled level for every 20 anions, and up to as many empty ones that are spread over fewer than ten atoms. The optical permittivity is from r²SCAN in VASP.", "check_against_measurements": {"summary": "This method failed its check, against internal photoemission from one group on 12 channels and photoemission from seven groups on silicon. Between channels, a change in the insulator's conduction edge over the channel's valence edge was 0.68 eV off (root mean square), where 0.5 was allowed and predicting no change gives 0.70. A change of insulator was 0.69 eV off for electrons, against 0.64, and 0.87 for holes, against 0.92. Without silica, both were about twice as far off as predicting no change. Against internal photoemission, the conduction edges of insulators other than silica lay 0.5 eV too low on silicon, on average, and 0.5 eV too high on germanium. Barriers for holes were 0.7 eV too high on average, and Al₂O₃'s and HfO₂'s on silicon 0.9 to 2.3 eV too high. Nine of the alloy channels weren't compared, SiGe among them. The channel's gap, which the barrier for electrons subtracts, is unchecked, as are the density, the permittivity and the bonds.", "properties": {}}, "caveats": ["By our own rule, a cell is partly crystallised if its cations' strongest Bragg peak is over half a perfect crystal's. Glassy ones have 0.15 to 0.4 of it, and some lie between.", "The hybrid's gaps of these glasses can miss those of real films by about 2 eV either way. Silica's is 9.9 eV against a measured 8.9 (Afanas'ev and Stesmans, 2000)."], "quench_ps": 14.1, "partly_crystallised": false, "density_g_cm3": 5.549, "optical_permittivity_zz": 4.115, "gap_ev": {"r2scan": 3.734, "hse06": 4.894, "dielectric_dependent_pbe0": 5.596, "dielectric_dependent_pbe0_with_vibrations": 5.306}, "cations": {"Ta": {"anions_around": 5.5, "median_bond_angstrom": 1.934}, "Ti": {"anions_around": 5.167, "median_bond_angstrom": 1.891}}, "largest_force_left_ev_angstrom": 0.044, "structure_from_learned_potential": {"lattice_angstrom": [[11.311, 0.0, 0.0], [0.0, 11.311, 0.0], [0.0, 0.0, 11.311]], "sites_fractional": [["O", 0.2455, 0.9203, 0.6556], ["Ta", 0.0123, 0.8957, 0.9193], ["Ta", 0.3107, 0.8495, 0.0346], ["O", 0.7871, 0.1884, 0.687], ["O", 0.4809, 0.877, 0.0798], ["O", 0.7085, 0.2055, 0.3331], ["O", 0.016, 0.3738, 0.2314], ["Ta", 0.7627, 0.2162, 0.5227], ["O", 0.607, 0.6504, 0.1519], ["O", 0.8164, 0.6221, 0.4423], ["Ti", 0.519, 0.7929, 0.4673], ["O", 0.1391, 0.3585, 0.9993], ["O", 0.6821, 0.3706, 0.1097], ["O", 0.336, 0.4183, 0.8225], ["O", 0.4866, 0.2317, 0.6455], ["Ta", 0.6872, 0.5268, 0.4768], ["O", 0.3194, 0.6235, 0.7626], ["O", 0.2577, 0.3149, 0.2385], ["Ti", 0.9204, 0.6531, 0.9264], ["O", 0.3535, 0.6713, 0.0106], ["O", 0.1472, 0.3239, 0.442], ["Ta", 0.3158, 0.3226, 0.3968], ["O", 0.3595, 0.0403, 0.2647], ["O", 0.8099, 0.0372, 0.2315], ["Ti", 0.4517, 0.0515, 0.1415], ["O", 0.9314, 0.2613, 0.8813], ["O", 0.3304, 0.168, 0.476], ["O", 0.3355, 0.02, 0.0336], ["Ti", 0.86, 0.9232, 0.14], ["O", 0.8358, 0.0616, 0.4602], ["Ta", 0.3936, 0.8646, 0.7227], ["O", 0.4562, 0.2271, 0.8836], ["O", 0.0529, 0.0629, 0.5577], ["O", 0.4624, 0.7582, 0.6197], ["O", 0.5571, 0.6064, 0.8514], ["O", 0.4214, 0.9414, 0.469], ["O", 0.0226, 0.1271, 0.3183], ["Ta", 0.4107, 0.5589, 0.9052], ["O", 0.6505, 0.8762, 0.4565], ["O", 0.3348, 0.4891, 0.4003], ["O", 0.6998, 0.5458, 0.6485], ["Ti", 0.8202, 0.1427, 0.8407], ["Ta", 0.0191, 0.4024, 0.8917], ["O", 0.5304, 0.2037, 0.1242], ["O", 0.013, 0.5403, 0.9957], ["Ti", 0.3702, 0.2704, 0.7469], ["Ta", 0.2176, 0.6098, 0.3827], ["O", 0.9741, 0.8695, 0.2472], ["Ti", 0.1529, 0.0466, 0.6826], ["O", 0.0538, 0.6597, 0.3618], ["O", 0.2448, 0.1709, 0.7301], ["Ta", 0.2402, 0.5013, 0.6797], ["O", 0.3022, 0.7419, 0.4145], ["O", 0.3199, 0.3793, 0.6032], ["Ti", 0.153, 0.4108, 0.1581], ["O", 0.9232, 0.8444, 0.4622], ["O", 0.7665, 0.5646, 0.9915], ["O", 0.2694, 0.8273, 0.1964], ["O", 0.3154, 0.8402, 0.8641], ["O", 0.8575, 0.6076, 0.2145], ["Ti", 0.0182, 0.2801, 0.3636], ["Ta", 0.9085, 0.7292, 0.3399], ["O", 0.1754, 0.5753, 0.5474], ["Ti", 0.6131, 0.3006, 0.2588], ["O", 0.7679, 0.713, 0.8287], ["Ta", 0.4622, 0.0952, 0.5459], ["O", 0.2, 0.5502, 0.219], ["Ti", 0.7072, 0.0093, 0.3597], ["Ta", 0.7144, 0.5349, 0.8111], ["O", 0.161, 0.9359, 0.3931], ["Ta", 0.5725, 0.2943, 0.9765], ["Ta", 0.5972, 0.8177, 0.1893], ["Ta", 0.0044, 0.9898, 0.4156], ["O", 0.4557, 0.0157, 0.6931], ["O", 0.6984, 0.1745, 0.9288], ["O", 0.5498, 0.8614, 0.8236], ["O", 0.4764, 0.4366, 0.0036], ["Ta", 0.6994, 0.856, 0.878], ["O", 0.4822, 0.7921, 0.303], ["O", 0.5878, 0.9915, 0.2407], ["Ti", 0.3045, 0.8992, 0.3369], ["O", 0.7031, 0.8788, 0.0438], ["O", 0.6753, 0.3575, 0.5215], ["O", 0.6776, 0.4578, 0.3101], ["O", 0.4794, 0.3023, 0.3461], ["Ta", 0.7258, 0.5361, 0.1506], ["O", 0.6193, 0.1018, 0.4922], ["O", 0.5641, 0.6269, 0.4556], ["O", 0.7974, 0.972, 0.8163], ["O", 0.9087, 0.7836, 0.0223], ["O", 0.0516, 0.0096, 0.8017], ["O", 0.1064, 0.4334, 0.7547], ["O", 0.1413, 0.8776, 0.0113], ["O", 0.8989, 0.2963, 0.4721], ["O", 0.8862, 0.5057, 0.8163], ["O", 0.7552, 0.8195, 0.2605], ["O", 0.0105, 0.7482, 0.8312], ["O", 0.9212, 0.0087, 0.0113], ["O", 0.6572, 0.3876, 0.8532]]}, "structure_after_r2scan": {"lattice_angstrom": [[11.554, -0.164, -0.223], [-0.164, 11.172, -0.168], [-0.223, -0.168, 11.451]], "sites_fractional": [["O", 0.2617, 0.9168, 0.6792], ["Ta", 0.0124, 0.9141, 0.9223], ["Ta", 0.307, 0.8414, 0.0332], ["O", 0.7761, 0.1866, 0.6729], ["O", 0.478, 0.8776, 0.0864], ["O", 0.7203, 0.2223, 0.3274], ["O", 0.0106, 0.3543, 0.2292], ["Ta", 0.7685, 0.2177, 0.5079], ["O", 0.6045, 0.6515, 0.1434], ["O", 0.812, 0.6195, 0.4496], ["Ti", 0.5157, 0.789, 0.4719], ["O", 0.1114, 0.37, 0.9999], ["O", 0.6821, 0.3692, 0.1064], ["O", 0.3268, 0.4133, 0.829], ["O", 0.4909, 0.2415, 0.6376], ["Ta", 0.6795, 0.5284, 0.4754], ["O", 0.3171, 0.6212, 0.7687], ["O", 0.259, 0.2982, 0.222], ["Ti", 0.911, 0.6682, 0.898], ["O", 0.3426, 0.6614, 0.0166], ["O", 0.1575, 0.3215, 0.4285], ["Ta", 0.3218, 0.3132, 0.3768], ["O", 0.3655, 0.0379, 0.2696], ["O", 0.8108, 0.0335, 0.2346], ["Ti", 0.4504, 0.048, 0.1464], ["O", 0.9117, 0.2749, 0.8746], ["O", 0.3397, 0.1697, 0.467], ["O", 0.3294, 0.0155, 0.0424], ["Ti", 0.8654, 0.9218, 0.1479], ["O", 0.8373, 0.0579, 0.4569], ["Ta", 0.4183, 0.8751, 0.7312], ["O", 0.4507, 0.2223, 0.8757], ["O", 0.0624, 0.0479, 0.5685], ["O", 0.4677, 0.7614, 0.6271], ["O", 0.548, 0.6096, 0.8567], ["O", 0.4189, 0.9384, 0.4709], ["O", 0.0232, 0.1172, 0.3289], ["Ta", 0.4058, 0.556, 0.9097], ["O", 0.6461, 0.8701, 0.4715], ["O", 0.3343, 0.4814, 0.3987], ["O", 0.6775, 0.5451, 0.6478], ["Ti", 0.8038, 0.1588, 0.827], ["Ta", 0.005, 0.4193, 0.8823], ["O", 0.5316, 0.1996, 0.117], ["O", 0.0133, 0.5701, 0.9681], ["Ti", 0.3758, 0.2748, 0.7369], ["Ta", 0.2139, 0.5964, 0.3883], ["O", 0.9677, 0.8546, 0.2578], ["Ti", 0.1641, 0.0377, 0.6941], ["O", 0.0493, 0.6452, 0.3724], ["O", 0.2545, 0.1699, 0.7172], ["Ta", 0.2358, 0.4969, 0.6857], ["O", 0.2985, 0.7341, 0.4088], ["O", 0.3221, 0.3837, 0.6113], ["Ti", 0.1432, 0.393, 0.1599], ["O", 0.9293, 0.8392, 0.4725], ["O", 0.7618, 0.5664, 0.9882], ["O", 0.2709, 0.8266, 0.1937], ["O", 0.3635, 0.8384, 0.876], ["O", 0.8501, 0.6124, 0.2164], ["Ti", 0.0201, 0.2741, 0.3669], ["Ta", 0.9109, 0.7176, 0.3508], ["O", 0.1792, 0.5681, 0.5499], ["Ti", 0.6174, 0.3046, 0.2541], ["O", 0.7536, 0.718, 0.8242], ["Ta", 0.4721, 0.1003, 0.5375], ["O", 0.1854, 0.5363, 0.2256], ["Ti", 0.7141, 0.9873, 0.362], ["Ta", 0.6953, 0.5387, 0.8089], ["O", 0.1637, 0.9308, 0.3919], ["Ta", 0.5663, 0.2901, 0.9726], ["Ta", 0.591, 0.8168, 0.1937], ["Ta", 0.0132, 0.9801, 0.4233], ["O", 0.4736, 0.0256, 0.6848], ["O", 0.686, 0.1755, 0.9182], ["O", 0.5797, 0.89, 0.8264], ["O", 0.4789, 0.435, 0.0028], ["Ta", 0.7194, 0.8673, 0.8953], ["O", 0.4814, 0.7905, 0.3048], ["O", 0.5904, 0.9927, 0.2501], ["Ti", 0.3053, 0.8961, 0.3375], ["O", 0.7014, 0.8854, 0.0587], ["O", 0.6839, 0.3596, 0.5117], ["O", 0.6702, 0.4668, 0.3039], ["O", 0.4818, 0.3009, 0.3339], ["Ta", 0.7206, 0.5388, 0.1413], ["O", 0.6221, 0.1039, 0.4782], ["O", 0.5558, 0.6238, 0.4541], ["O", 0.8278, 0.9869, 0.8467], ["O", 0.8875, 0.8013, 0.9984], ["O", 0.0704, 0.0272, 0.8188], ["O", 0.0969, 0.4339, 0.7534], ["O", 0.1467, 0.8535, 0.9859], ["O", 0.9108, 0.2952, 0.4782], ["O", 0.8682, 0.5131, 0.8066], ["O", 0.7441, 0.8244, 0.2804], ["O", 0.9916, 0.7731, 0.8145], ["O", 0.9628, 0.0068, 0.0529], ["O", 0.6424, 0.3888, 0.8505]]}, "run_times": ["r²SCAN and HSE06 on the channel's crystal in our DFT code (8 atoms): 26 s on 16 vCPUs (Intel Xeon).", "melt, quench and vibrations of the glass with PET-MAD, 6 runs (99 atoms): 1,526 to 2,087 s each on 4 vCPUs (AMD EPYC).", "r²SCAN relaxation of the glass in our DFT code, 6 runs (99 atoms): 142 to 1,364 s each on 16 vCPUs (AMD EPYC, Intel Xeon).", "levels of the glass in our DFT code, once with HSE06 and twice with dielectric-dependent PBE0, 6 runs (99 atoms): 264 to 452 s each on 16 vCPUs (AMD EPYC, Intel Xeon).", "melt and quench of the insulator on the channel with PET-MAD, 10 runs (213 atoms): 914 to 1,287 s each on 16 vCPUs (AMD EPYC, Intel Xeon).", "r²SCAN relaxation of the stack in our DFT code, 10 runs (213 atoms): 122 to 420 s each on 16 vCPUs (AMD EPYC, Intel Xeon)."]}